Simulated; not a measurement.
{"formula": "Cd5ZnO6", "space_group": "C2/m", "property": "Seebeck coefficient against doping and temperature", "of": {"carriers": "electrons"}, "method": {"name": "Boltzmann equation at a constant relaxation time, on HSE06's bands with spin–orbit coupling, as our own script fitted them to its levels and r²SCAN's", "program": "The DFT code and BoltzTraP2 26.3.1", "known_error": "In our tests on 16 doped crystals with gaps under 1 eV in r²SCAN, it missed 66 measured coefficients by 20 μV/K in the median, and nine in ten by under 70."}, "notes": ["BoltzTraP2 interpolated the bands from 614 k-points that symmetry leaves distinct, and misses further points near the edges by about 3 meV.", "Each mass is that of one parabolic band with as many electrons and the same conductivity or Seebeck coefficient. Those are of the electrons alone, and count the undoped crystal's own among them.", "The values without an axis are for grains of all orientations side by side. In so low a symmetry the axes are the conductivity's principal ones, which are found anew at each doping and temperature.", "While one sign of carrier conducts, the coefficient depends on how the relaxation time changes with energy, and not on its length. The second set of values has scattering in proportion to the density of states, which in doped crystals missed measurements by more, nearly always falling short, and sometimes had the wrong sign.", "The highest power factor is sought among the dopings of 10¹⁷ to 10²¹ per cm³ that give the coefficient the carriers' own sign, and leave the Fermi level within 0.5 eV of the gap.", "Doping only moves the Fermi level in the static crystal's bands, which is crude at 10²¹ per cm³. Phonon drag and polarons are left out, and whether the crystal can be so doped or so heated isn't calculated.", "The remaining notes are on the crystal's structure and ground state.", "The gap of an oxide of Zn, Cd, In or tetravalent Sn in r²SCAN is often half the real one."], "caution": "Some of these results are doubtful; see the notes after them.", "structure": {"cell": {"a": 5.679, "b": 9.861, "c": 5.672, "beta": 109.41}, "sites": [["Cd", "2a", 0, 0, 0], ["Cd", "4g", 0, 0.334, 0], ["Cd", "4h", 0, 0.1668, 0.5], ["Zn", "2d", 0, 0.5, 0.5], ["O", "4i", 0.2675, 0, 0.7306], ["O", "8j", 0.2413, 0.3411, 0.7446]], "relaxed_in": "r²SCAN", "starting_structure": "a calculated one from the Alexandria database"}, "values": {"net_doping_per_cm3": [1e+18, 1e+19, 1e+20, 1e+21], "seebeck_coefficient_microvolt_per_K": {"300 K": [-271, -105, -27, null], "600 K": [-360, -175, -53, null], "900 K": [-404, -224, -78, null]}, "seebeck_coefficient_with_scattering_by_density_of_states_microvolt_per_K": {"300 K": [-222, -72, -13, null], "600 K": [-310, -131, -27, null], "900 K": [-359, -174, -42, null]}, "seebeck_coefficient_by_axis_microvolt_per_K": {"best conducting": {"300 K": [-271, -105, -27, null], "600 K": [-361, -175, -53, null], "900 K": [-403, -224, -78, null]}, "second": {"300 K": [-271, -105, -27, null], "600 K": [-361, -175, -53, null], "900 K": [-407, -224, -78, null]}, "third": {"300 K": [-271, -105, -27, null], "600 K": [-360, -175, -53, null], "900 K": [-402, -224, -78, null]}}, "conductivity_over_relaxation_time_1e18_per_ohm_m_s": {"300 K": [0.16, 1.5, 13, null], "600 K": [0.15, 1.5, 13, null], "900 K": [0.15, 1.4, 13, null]}, "conductivity_over_relaxation_time_by_axis_1e18_per_ohm_m_s": {"best conducting": {"300 K": [0.16, 1.5, 13, null], "600 K": [0.15, 1.5, 13, null], "900 K": [0.15, 1.4, 13, null]}, "second": {"300 K": [0.16, 1.5, 13, null], "600 K": [0.15, 1.5, 13, null], "900 K": [0.15, 1.4, 13, null]}, "third": {"300 K": [0.16, 1.5, 13, null], "600 K": [0.15, 1.5, 13, null], "900 K": [0.15, 1.4, 12, null]}}, "undoped_seebeck_coefficient_microvolt_per_K": {"600 K": -574, "900 K": -367}, "undoped_seebeck_coefficient_with_scattering_by_density_of_states_microvolt_per_K": {"600 K": -789, "900 K": -501}, "undoped_seebeck_coefficient_by_axis_microvolt_per_K": {"best conducting": {"600 K": -506, "900 K": -317}, "second": {"600 K": -561, "900 K": -358}, "third": {"600 K": -661, "900 K": -430}}, "undoped_conductivity_over_relaxation_time_1e18_per_ohm_m_s": {"600 K": 0.00063, "900 K": 0.032}, "undoped_conductivity_over_relaxation_time_by_axis_1e18_per_ohm_m_s": {"best conducting": {"600 K": 0.00066, "900 K": 0.033}, "second": {"600 K": 0.00064, "900 K": 0.032}, "third": {"600 K": 0.00061, "900 K": 0.031}}, "undoped_carriers_of_each_sign_per_cm3": {"600 K": 3700000000000000.0, "900 K": 1.9e+17}, "fermi_level_above_the_conduction_band_bottom_eV": {"300 K": [-0.01, 0.09, 0.4, null], "600 K": [-0.08, 0.07, 0.4, null], "900 K": [-0.17, 0.02, 0.38, null]}, "conductivity_mass_in_electron_masses": {"300 K": [0.18, 0.19, 0.22, null], "600 K": [0.19, 0.19, 0.22, null], "900 K": [0.19, 0.2, 0.22, null]}, "seebeck_mass_in_electron_masses": {"300 K": [0.17, 0.18, 0.19, null], "600 K": [0.18, 0.18, 0.19, null], "900 K": [0.18, 0.18, 0.19, null]}, "highest_power_factor_over_relaxation_time_1e10_W_per_m_K2_s": {"300 K": 1.7, "600 K": 4.7, "900 K": 8.6}, "doping_at_that_power_factor_per_cm3": {"300 K": 7e+18, "600 K": 2e+19, "900 K": 4e+19}, "seebeck_coefficient_at_that_power_factor_microvolt_per_K": {"300 K": -128, "600 K": -136, "900 K": -133}, "gap_of_these_bands_eV": 1.02}, "ground_state": {"method": "r²SCAN", "program": "dft", "energy_above_hull_meV_per_atom": 43, "magnetic_order": "none"}, "notes_on_the_results": {"notes": ["The bands are r²SCAN's, corrected by a fit to HSE06's own levels at 40 k-points. Near the edges the fit misses a point that is left out of it by about 2 meV, on average.", "The bands have a gap of 1.02 eV, against a gap of 0.19 eV in r²SCAN with spin–orbit coupling.", "Within 0.3 eV of their bottom, the conduction bands have minima at Γ (one valley).", "The undoped crystal's own electrons and holes change the coefficient by 10 μV/K or more up to 10¹⁸ per cm³ at 900 K, and the second set's often at heavier doping and lower temperature too. Those values hang on the gap, and on giving electrons and holes the same relaxation time.", "The undoped values hang on the gap, and the coefficient above all on the assumption that electrons and holes have the same relaxation time. At 600 K they hold only for a perfect crystal, since a real one's defects can outnumber so few carriers. At 600 K the coefficient can be tens of μV/K off, since the sums count no state over 18 kT from the Fermi level. At 300 K the gap is too wide for the sums to give them.", "A null Seebeck coefficient at one doping is where the Fermi level would lie over 0.5 eV beyond the gap, which wasn't calculated."]}, "run_times": {"this_property": ["r²SCAN+SOC single point with band energies, 10 runs (12 atoms, 5×5×5 k-mesh): from 13 s (bands at 5 k-points) to 30 s (bands at 102 k-points) on 16 vCPUs (AMD EPYC), summing to 3.9 min.", "Gaussian-process model of a hybrid's correction to the bands, 3 runs: 3 to 4 s each on 4 vCPUs (AMD EPYC), summing to 11 s.", "HSE06+SOC single point with band energies, 2 runs (12 atoms, 3×3×3 k-mesh, light settings): 59 s (bands at 12 k-points) and 73 s (bands at 18 k-points) on 16 vCPUs (AMD EPYC).", "BoltzTraP2, band interpolation and Boltzmann transport (12 atoms, 8 bands, 614 irreducible k-points): 10 s on 4 vCPUs (AMD EPYC).", "BoltzTraP2, band interpolation and search for valleys (12 atoms, 8 bands, 614 irreducible k-points): 8 s on 4 vCPUs (AMD EPYC).", "Together these used 99 vCPU-minutes."]}}